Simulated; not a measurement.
{"material": "amorphous Ge₅₀Se₂₉Te₂₁", "family": "infrared chalcogenide glasses", "design": {"base": "Ge", "second": "Se", "second_percent": 29, "third": "Te", "third_percent": 21, "fourth": null, "fourth_percent": 0}, "nominal_atomic_percent": {"Ge": 50.0, "Se": 29.0, "Te": 21.0}, "method": "A learned potential (a NEP) cooled 6 melts of about 100 atoms (starting temperature 1200 K) at 0.7 K/ps, under 0.3 GPa, and another, PET-MAD, annealed them. r²SCAN+rVV10 then relaxed each glass's atoms and volume at 0 K. The melts were cooled under a load, which was chosen to bring six trial glasses near their measured densities. So fast a quench leaves more disorder than a real glass has, and the composition may really crystallise or unmix. The cells were relaxed in r²SCAN+rVV10 at one k-point, without spin, first by VASP and then more tightly by our DFT code, which moved a cell's atoms by up to 0.49 Å. The density, the neighbours, the spectrum and HSE06's levels are our DFT code's, of the cells as it left them. The moduli, the formation energy and any dielectric constant are VASP's, of the cells as VASP had left them. A cell counts as relaxed if no force is over 0.15 eV/Å. A learned potential proposes how the ions follow a strain or a field, and directions in which it slides are pinned. That can leave one cell's modulus a fifth too high. The moduli are Voigt's averages, an upper bound. Neighbours are counted within 0.4 Å of the sum of their covalent radii but not across four-membered rings, and their means are over the atoms. The mean bond length averages each kind of bond's median. The formation energy is from the elements' crystals and molecules, whose runs had their own cutoff and k-meshes, with no correction. The electrons' responses are plain r²SCAN's. The spectrum is our DFT code's, of independent electrons on a 2×2×2 mesh, with the empty bands raised by HSE06's shift. Tauc's line is fitted where α is 100,000 to 400,000 per cm. The index is at 1550 nm, from that spectrum alone. The index leaves out the defects' absorption, below the Tauc gap or under 0.25 eV in r²SCAN. A nearly gapless cell's index can be a fifth from the others'. The gap between a cell's HSE06 levels is left out where its gap at Γ in r²SCAN+rVV10 is under 0.25 eV, as such a cell may have a lower state with spin. In plain r²SCAN the mean gap of the cells whose HSE06 gaps are given is 0.34 eV at Γ, but 0.06 eV on the spectrum's mesh, so a gap at Γ can overstate a cell's band gap.", "check_against_measurements": {"summary": "Against measurements on chalcogenide films and glasses, this method's mean error, and its root-mean-square error in a change, were: density 3% low and 4% (32 cases, and 1 with no value); Young's modulus 14% low and 20% (32 cases); index 7% high and 11% (18 cases); dielectric constant κ 4% high and 24% (8 cases, and 2 with no value); Tauc gap 22% low and 29% (27 cases). Over amorphous materials of all sorts, they were 1% high and 2% for 50 bond lengths, and 1% high and 13% for 53 coordination numbers. Between like materials the Tauc gap did no better than predicting no change. There were too few cases to judge dielectric constant κ. No formation energy or thermal conductivity was compared. The check didn't have our DFT code's relaxation, spectra and levels, so the errors with those are untested.", "properties": {"density": {"bar": "met", "least_change_taken_as_resolved": "10%"}, "Young's modulus": {"bar": "missed, with an error in a change of 20%, against a bar of 13% and 44% for predicting no change", "least_change_taken_as_resolved": "22%"}, "refractive index": {"bar": "missed, with an error in a change of 11%, against a bar of 3.5% and 22% for predicting no change", "least_change_taken_as_resolved": "13%"}, "mean bond length": {"bar": "missed, with an error in a change of 2.7% among films, against a bar of 2% and 22% for predicting no change", "least_change_taken_as_resolved": "4%"}, "mean coordination number": {"bar": "missed, with an error in a change of 13% (15% among films), against a bar of 10% and 69% for predicting no change", "least_change_taken_as_resolved": "17%"}}, "failed": {"Tauc gap, between like materials": "an error in a change of 29%, against a bar of 9% and 24% for predicting no change"}}, "density_g_per_cm3": {"mean": 5.121, "standard_error": 0.034, "cells": 6}, "youngs_modulus_gpa": null, "refractive_index": null, "tauc_gap_ev": {"mean": 0.505, "standard_error": 0.042, "cells": 6}, "mean_coordination": {"mean": 3.007, "standard_error": 0.007, "cells": 6}, "mean_bond_length_angstrom": {"mean": 2.577, "standard_error": 0.005, "cells": 6}, "formation_energy_ev_per_atom": {"mean": -0.037, "standard_error": 0.003, "cells": 6}, "reuss_lower_bound_on_youngs_modulus_gpa": null, "neighbours": {"Ge": {"Ge": {"number": 1.107, "median_distance_angstrom": 2.559}, "Se": {"number": 1.403, "median_distance_angstrom": 2.484}, "Te": {"number": 1.05, "median_distance_angstrom": 2.709}}, "Se": {"Ge": {"number": 2.42, "median_distance_angstrom": 2.484}}, "Te": {"Ge": {"number": 2.5, "median_distance_angstrom": 2.709}}}, "spectrum": {"note": "Near and below the gap it includes the defect states that so fast a quench leaves. There one cell's transition can dominate, and so coarse a mesh can exaggerate it. Points that those lowest transitions dominate are left out.", "photon_energy_ev": [1.0, 1.5, 2.0, 2.5, 3.0, 3.5], "epsilon_2": [6.427, 8.079, 9.729, 11.456, 12.84, 13.807]}, "each_cells_hse06_gap_between_levels_at_gamma_ev": [null, 0.489, 0.374, 0.57, 0.516, 0.541], "hse06_shift_of_the_spectrum_ev": 0.282, "each_cells_refractive_index": null, "notes_on_the_results": {"why_null": "Values of youngs_modulus_gpa, reuss_lower_bound_on_youngs_modulus_gpa, refractive_index and each_cells_refractive_index that aren't known to be sound are left out.", "remarks": ["Cell 1 gave no response to a field. As VASP had left it, its gap in r²SCAN is under 0.25 eV, which is too narrow for a finite field.", "Cell 2 gave no response to a field. As VASP had left it, its gap in r²SCAN is under 0.25 eV, which is too narrow for a finite field.", "Cell 3 gave no response to a field. As VASP had left it, its gap in r²SCAN is under 0.25 eV, which is too narrow for a finite field.", "Cell 4 gave no response to a field. As VASP had left it, its gap in r²SCAN is under 0.25 eV on the spectrum's finer mesh, which is too narrow for a finite field, and its response is left out.", "HSE06's highest filled and lowest empty levels at Γ may be a defect's.", "HSE06's shift is how much further apart it puts the six levels on each side of the gap, on average, than r²SCAN does.", "Tauc's line is fitted to the cells' mean r²SCAN spectrum of independent electrons, raised by HSE06's shift, where α is 100,000 to 400,000 cm⁻¹.", "The cells that have a spectrum have a mean density of 5.121 g/cm³."]}, "run_times": ["melt and quench on a learned NEP in LAMMPS, and an anneal on PET-MAD-S 1.6, 6 runs (100 atoms): 1,094 to 1,122 s each on 4 vCPUs (AMD EPYC).", "r²SCAN+rVV10 relaxation in our DFT code, 6 runs (100 atoms): 134 to 399 s each on 8 vCPUs (AMD EPYC, Intel Xeon).", "r²SCAN optical spectrum and HSE06 levels in our DFT code, 6 runs (100 atoms): 137 to 191 s each on 16 vCPUs (AMD EPYC)."]}